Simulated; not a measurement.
{"formula": "Ba4Cu11Te8S2", "space_group": "Pm", "property": "plasma frequency and Fermi velocity", "method": {"name": "r²SCAN", "program": "The DFT code and BoltzTraP2 26.3.1", "known_error": "In our tests on 28 metals, its plasma frequencies missed the measured ones by 13% in the median and were mostly too high, most of all in the magnets Fe and FeSn, at 1.7 and 2.6 times the measured."}, "notes": ["BoltzTraP2 interpolated the bands from 731 irreducible k-points. The sums over the Fermi surface are at 300 K, without spin–orbit coupling. The plasma frequency is Drude's, unscreened. All electrons are taken to have one mean free path λ, which isn't calculated. Correlations that make electrons heavier are left out."], "values": {"plasma_frequency_eV": 1.22, "rms_fermi_velocity_1e5_m_per_s": 2.53, "resistivity_times_mean_free_path_1e-16_ohm_m2": 90.4, "lowest_plasma_frequency_eV": 0.49, "highest_plasma_frequency_eV": 1.93, "resistivity_times_mean_free_path_along_best_axis_1e-16_ohm_m2": 37.6, "resistivity_times_mean_free_path_along_worst_axis_1e-16_ohm_m2": 421}, "structure": {"cell": {"a": 9.596, "b": 4.297, "c": 14.352, "beta": 90.01}, "sites": [["Ba", "1a", 0, 0, 0], ["Ba", "1a", 0.0332, 0, 0.3228], ["Ba", "1a", 0.4936, 0, 0.8213], ["Ba", "1a", 0.5348, 0, 0.5072], ["Cu", "1a", 0.1263, 0, 0.7562], ["Cu", "1a", 0.3904, 0, 0.2581], ["Cu", "1a", 0.641, 0, 0.0706], ["Cu", "1a", 0.8906, 0, 0.5741], ["Cu", "1b", 0.025, 0.5, 0.6048], ["Cu", "1b", 0.2709, 0.5, 0.1788], ["Cu", "1b", 0.2651, 0.5, 0.6756], ["Cu", "1b", 0.4985, 0.5, 0.077], ["Cu", "1b", 0.5331, 0.5, 0.2512], ["Cu", "1b", 0.7613, 0.5, 0.1494], ["Cu", "1b", 0.7679, 0.5, 0.6629], ["Te", "1a", 0.1824, 0, 0.5741], ["Te", "1a", 0.3446, 0, 0.0744], ["Te", "1a", 0.6868, 0, 0.2554], ["Te", "1a", 0.848, 0, 0.7537], ["Te", "1b", 0.2037, 0.5, 0.8531], ["Te", "1b", 0.3193, 0.5, 0.3627], ["Te", "1b", 0.712, 0.5, 0.966], ["Te", "1b", 0.8251, 0.5, 0.4728], ["S", "1b", 0.0161, 0.5, 0.1629], ["S", "1b", 0.5136, 0.5, 0.6626]], "relaxed_in": "r²SCAN", "starting_structure": "a calculated one from the Materials Project"}, "ground_state": {"method": "r²SCAN", "program": "dft", "energy_above_hull_meV_per_atom": 0, "magnetic_order": "none"}, "notes_on_the_results": {"notes": ["The plasma frequency is 1.93 eV along b, 0.71 at 15° from the normal to the ab plane and 0.49 at 15° from a, with a root mean square of 1.22. On their own k-mesh, these sums have 0.21 states per eV and atom at the Fermi level.", "The resistivity times λ is 37.6 × 10⁻¹⁶ Ω m² along b, 237 at 13° from the normal to the ab plane and 421 at 13° from a, with a harmonic mean of 90.4.", "The remaining notes are on the crystal's structure and ground state.", "The ground state's Fermi level lies about 0.5 eV below a gap of about 0.6 eV, with 1 hole between them for every 25 atoms."]}, "run_times": {"this_property": ["r²SCAN single point with band energies, 8 runs (25 atoms, 72 k-points): from 74 s (bands at 44 k-points) to 8.0 min (bands at 366 k-points) on 16 vCPUs (Intel Xeon), summing to 42 min.", "BoltzTraP2, band interpolation and Boltzmann transport, 4 runs (25 atoms): from 3 s (7 bands, 44 irreducible k-points) to 5 s (8 bands, 731 irreducible k-points) on 4 vCPUs (AMD EPYC), summing to 14 s.", "Together these used 11 vCPU-hours."]}}